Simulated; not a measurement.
{"film": "CoAl", "face": "CoAl(110)", "precursor": "Co(acac)3", "co_reactants": ["Al(N(CH3)2)3", "H2"], "abbreviations": {"Hacac": "acetylacetone (enol), C5H8O2", "acac": "acetylacetonate, C5H7O2"}, "about": "A calculated cycle of thermal atomic layer deposition (ALD), in growth on one face of the film itself, so it says nothing of nucleation on another material. Its values are calculated, and use a measurement only where they say so. The precursor and the process may never have been tried, and volatility wasn't calculated. * marks an adsorbed species, (g) a gas and (s) a solid. Formulas show which atoms are joined, and no multiple bonds.", "caveat": "In rev-vdW-DF2's tests of this slab with Cl, CO and an adatom, a finer k-mesh than the energies' moved an energy of adsorption by up to 0.02 eV (0.8%), a wider cell (where the site was the same) by 0.006 eV (0.3%), and more held layers by 0.04 eV (1.9%), where the percentages are of those energies' mean size. The clean slab has no moment in rev-vdW-DF2, but r²SCAN+rVV10 has a magnetic state that is 41 meV an atom lower, which isn't used.", "series": ["Thermal ALD on CoAl(110) with Al(N(CH3)2)3 and then H2, in which the metal's precursor changes", "Thermal ALD on CoAl(110) from Co(acac)3, in which the co-reactant changes", "Thermal ALD from Co(acac)3 and Al(N(CH3)2)3 and then H2, in which the film or its face changes"], "conditions": "Co(acac)3 at 10 Pa for 2 s, then Al(N(CH3)2)3 at 100 Pa for 10 s, then H2 at 100 Pa for 10 s, each followed by 5 s in vacuum. Single Al(N(CH3)2)3 units are in equilibrium with larger molecules, which are taken to land as such units with no barrier.", "method": {"slab": "The slab was cut from the crystal at rev-vdW-DF2's lattice (a = 2.839 Å), and is 6.2 Å thick, with its lowest 50% of atoms held and Al and Co outermost. It's the face that NiAl and RhAl have lowest in rev-vdW-DF2, and its surface energy is 5% above that of CoAl's own lowest, (210), at the middle of the film's range of chemical potentials.", "dft": "Plane-wave PAW DFT in our DFT code. Each adsorbed fragment and each step was calculated alone on a slab about 11 to 14 Å wide. Learned potentials proposed poses and paths, and rev-vdW-DF2 gave the structures and the adsorbates' harmonic vibrations. r²SCAN+rVV10, optB88-vdW and RPBE are single points on those. optB88-vdW is close kin to rev-vdW-DF2, so their agreement shows little. RPBE has no dispersion, and can leave a molecule unbound on those structures, which acts as a false barrier to its landing, so its kinetics means little for bulky precursors. r²SCAN+rVV10 would make this slab a magnet, so for states with a moment it ran without spin, and rev-vdW-DF2's change with spin was added. ", "network": "The steps were listed by rule: the loss of each ligand, the scissions of small fragments, chosen transfers of H and of ligands, and the ways to volatile products. A step outside that list may be faster. A metal complex or silane that any of our cycles doses is taken only in the pose in which it lands, even where a step makes it on the face. Some have a form that is lower by 0.2 to about 2 eV, so such a step can be far too slow. A larger ligand breaks down only by the one or two routes that a rough search with the learned potential PET-MAD found easiest, and takes H in one order. That choice matters: for one Ru precursor, adding other cycles' carbon fragments cut the growth 7 to 600 times, and the precursor's own deposition thousands of times. The co-reactant by itself runs on all this cycle's steps, which depend on the precursor's ligands, so its own deposit, and whether growth counts as self-limited, can differ greatly between cycles on one face.", "rates": "Harmonic transition-state theory, on the adsorbates' own modes less a saddle's lowest, with those under 50 cm⁻¹ raised to that, and ideal gases with their full entropy. There's no tunnelling, and equivalent paths count once. Diffusion and a molecule's landing in its adsorbed state are assumed to have no barrier. An atom joins or leaves a solid, with no barrier, as a bare adatom. On a flat face a lone one usually lies well above the solid, so the last ligand may leave more easily at a real step or island. A metal atom can also do so with one of the face's O, as at a kink, and in a further run with one halogen. Either can give etching, which may or may not be real. Where DFT's layers of a compound film's own elements, or of Al or Zn, gather into islands, atoms also pass straight between those and the solids, which can speed etching as well as growth, though a step's values are a lone adatom's. Other atoms first have to leave theirs.", "simulation": "Our own mean-field rate equations, with 15 sites a nm² and nothing fitted to measurements, ran from the clean face for up to 100 cycles. Residues can go on building up for thousands, so even a growth that isn't marked as still changing may later fall, or stop. By-products never return, one with a metal, Si or B but no C or H leaves no faster than its vapour pressure in that functional allows (where it isn't also a reactant, and the calculated solids and 100 Pa of O2 can make it up; RPBE's is often many powers of ten above the others', and can give false etching), and the face keeps its structure. In a cycle, residues stay on top and block the face, and a solid that their chemical potentials favour is only noted. The precursor was also run by itself, on the steps that all its cycles on this face share, and once more with its metal's carbides, nitrides, oxides and phosphides free to grow and one atomic layer of the film within reach. Any carbon of its own can also become graphite, with no barrier, in a third such run, and in no other. In those three its own O, and its N except on a nitride, are crowded as its other fragments are. No other solid has a surface of its own, so the model can miss the growth of an oxide that ends a real window. The cycles ended sooner only where they repeated exactly, or were very slow to integrate. Any others are marked as still changing if their deposit varied by over 5% plus 0.005 atoms a nm² in the last 30, unless they swing. A swing's mean can depend on the time steps. The metal and each calculated compound of the film's two elements can grow, with no barrier to nucleation or to mixing, though a bare metal atom reaches a compound only through its pure solid, and one atomic layer of the earlier film can react in each cycle, or in the whole of a reactant's run by itself. Many windows rest on that depth. Bare foreign adatoms that are under 1e-20 a site name no solid, unless the face also holds islands of them, or bare carbon chains.", "crowding": "A fragment's binding weakens as in DFT's layers of it, or of one with the same two or more atoms other than H, and steeply beyond the densest, which a small cell can make too sharp for a large ligand. Any other, and NH3, is raised by the layer's spreading pressure times its van der Waals footprint, and if it's volatile by at most its binding. Any attraction in DFT's layers is left out, unless single atoms gather into islands. A gas with a calculated vapour pressure counts as volatile above 1e-4 Pa, a sharp switch that can itself start or stop the growth. Only this cycle's own layers lend their curves, so another cycle on this face may crowd the same fragment differently. A molecule that may lie on top of the layer takes almost no room, so one that evaporates slowly can pile up past a layer. A metal complex's saddle is raised as its reactants are, and any other by the mean of its two sides. There are no hydrogen bonds between unlike species, so NH3 and H2O are hindered too much. In 5678 of our rev-vdW-DF2 calculations of a fragment or a saddle in a layer of another, made after this rule was chosen, the mean rise was 0.52 eV, and 0.80 eV by this rule, whose mean error was 0.50 eV (77% of the rises' mean size). 40% of those layers were of O, CO, Cl or F, and 75% on pure metals. A full layer can jam, since a step's products need their whole size in it, which can give a false lack of growth. Growth can be very sensitive to those sizes: making one residue 7% smaller cut one cycle's a hundredfold, and giving fragments that differ only in H their own sizes, in place of one, moved some onsets by over 200 K, in several functionals alike. The model also assumes that H crowds only H, that bare metal atoms crowd only each other, that a co-reactant's own O, N, halogen, Si, B, Al or Zn species crowd only each other (but for O beside a halide or oxide precursor), and that all the rest crowd each other. In DFT's layers those groups do crowd each other. The assumption stands in for a real layer's defects and for reactions on top of it, so the groups' amounts can add up to more than a real face holds. One further run has a single group. Where a layer was calculated in two cells, and its lone fragment binds more strongly in the wider one than in the narrower, that gain is left out, as is any smaller repulsion."}, "checks_against_measurements": ["This model missed our pass mark against published processes (70% of each outcome right, and temperatures within 50 K, better than guessing their median and 75% in order). So did an earlier version, whose cases guided its changes. It ran at its own doses, on flat faces, and is fitted to no case, but wasn't built blind to any. Growth counted, self-limited or not, at any temperature that the paper tried, unless one foreign solid stayed favoured. The figures are rev-vdW-DF2's. Its new cases are too few for a pass. Of 6 processes that grew the metal, it grew it in 3, but all of those are just old cases with one more dose. In 6 that grew an oxide or a nitride, it grew no metal, but nothing else either. For 7 precursors, its temperatures of decomposition were a mean 219 K from the published ones (42% of the absolute temperature; +162 K with its sign), or 120 K (23%; +40 K) if their carbon can become graphite, against 85 K for guessing their median. Many of the published ones are only upper bounds, and one is disputed. On the old cases, which are no test of the changes, it grew the metal in 19 of the 24 that did (RPBE in 4, and rev-vdW-DF2 in 2 if every adsorbate crowds every other), and wrongly in 3 of the 11 that didn't. It was off by 78 K (16%; +58 K) in 18 lowest reported temperatures of growth, against 47 K for guessing, and by 267 K (50%; +255 K) in 8 of decomposition, or 126 K (24%; +37 K) with graphite, against 86 K. Temperatures outside 50 to 650 °C count as those ends, and without graphite 9 of the 15 precursors didn't decompose below 650 °C. Most of the processes that grew the metal burn the ligands of Ru, Rh or Ir, and none confirms the model's growth from a chloride, or of a silicide or an aluminide.", "Against the tabulated enthalpies of 26 whole reactions of 12 precursors (halides, carbonyls and RuO₄), for each molecule of precursor, the mean absolute error was 1.57 eV (47% of the mean size) in rev-vdW-DF2, 1.59 (47%) in r²SCAN+rVV10, 1.94 (57%) in optB88-vdW and 1.76 (52%) in RPBE. Every one was too far uphill in every method, so the methods' spread doesn't show this error. VASP repeated three of them in all but RPBE, and was a further 0.05 to 0.36 eV uphill (2% to 13% of the error). In rev-vdW-DF2, 93 differences between them of over 0.3 eV (5.1 on average) were 15% off, and 95% had the right sign. So rev-vdW-DF2 missed our pass mark (0.5 eV and 15%). For 3 that burn two precursors' ligands, the mean absolute error was 5.53 eV (8.9% of the mean size) in rev-vdW-DF2, 4.46 (7.1%) in r²SCAN+rVV10, 5.67 (9.1%) in optB88-vdW and 4.88 (7.8%) in RPBE. So rev-vdW-DF2 missed our pass mark (the same).", "Against 15 barriers of small molecules on Ru, Rh, Ir and NiAl, derived from measurements (three are those of functionals that match molecular beams, one of them RPBE), the mean absolute error was 0.41 eV (46% of the mean size) in rev-vdW-DF2, 0.50 (55%) in r²SCAN+rVV10, 0.35 (39%) in optB88-vdW and 0.16 (18%) in RPBE. On average rev-vdW-DF2 put the 7 from the gas 0.56 eV (77%) too low, the 5 splittings on the surface 0.29 eV (31%) too low and the 3 recombinations 0.28 eV (22%) too high. In rev-vdW-DF2, 29 differences between them of over 0.2 eV (0.87 on average) were 58% off, and 86% had the right sign. So rev-vdW-DF2 missed our pass mark (0.2 eV and 25%, with differences under 50% off and 85% right in sign). RPBE met it. Trends between faces are barely tested. No measured case had a halogen, a precursor or a large ligand, or was on Mo or a silicide.", "Against 9 binding energies of H, O and small molecules on Ru, Rh and Ir, derived from measurements, the mean absolute error was 0.33 eV (29% of the mean size) in rev-vdW-DF2, 0.49 (43%) in r²SCAN+rVV10, 0.33 (29%) in optB88-vdW and 0.29 (25%) in RPBE. In rev-vdW-DF2, all of them were too strong. RPBE's error is mostly that of NH₃ and two alkanes, which it binds too weakly or not at all. In rev-vdW-DF2, 7 differences between them of over 0.2 eV (0.61 on average) were 25% off, and 100% had the right sign. So rev-vdW-DF2 missed our pass mark (0.2 eV and 25%, with differences under 50% off and 85% right in sign). Trends between faces are barely tested. No measured case had a halogen, a precursor or a large ligand, or was on Mo or a compound."], "this_network": {"fragments": 102, "steps": {"with a saddle": 152, "with no saddle on their lowest proposed path": 2, "with an estimated top": 3}, "layers": 20}, "how_steps_are_given": "Each functional's list is the reaction energy and the barrier (electronic, in eV), and log10 of the rate constant per second at 200, 300 and 400 °C. All are for the bare face, and count from reactants that lie apart, so crowding changes them. A rate is the constant times each reactant's coverage, and a landing's is for one site at its dose's pressure. The bonds and the prefactor are rev-vdW-DF2's, and the prefactor goes with the electronic barrier at 300 °C. The lists of fastest steps rank only scissions, chosen transfers and desorption, and not additions or most other reverse steps, which may be faster.", "cycle": {"simulation": "rev-vdW-DF2's at 375 °C", "outcome": "self-limited growth, off the film's composition", "its last cycle's balance for each Co atom, to two figures, without traces but with side reactions, which an endless supply of gas can make huge": "Co(acac)3(g) + 0.8 [Al(N(CH3)2)3]2(g) + 8.9 Al(N(CH3)2)3(g) → 0.016 Co2Al5(s) + 0.48 Co2Al9(s) + 6 Al(s) + 2.4 CH3CHCH2(g) + 10 CH3NCH2(g) + 4.9 C2H4(g) + 21 HCN(g) + 5.9 CO(g) + 25 H2(g) + 13 CH4(g)", "route": "One closed route along that cycle's net flows, for one unit of Co2Al9. Others run beside it, so its net reaction needn't be the balance. On balance this route takes up no H2.", "net": {"reaction": "2 Co(acac)3(g) + 9 Al(N(CH3)2)3(g) → Co2Al9(s) + 6 CH3CHCH2(g) + 15 CH3NCH2(g) + 6 C2H4(g) + 12 HCN(g) + 12 CO(g) + 57/2 H2(g)", "electronic energy, and free energy at 200, 300 and 400 °C with each gas at 1 bar, in eV": {"rev-vdW-DF2": [68.89, 10.43, 0.26, -9.93], "r²SCAN+rVV10": [76.96, 18.49, 8.32, -1.87], "optB88-vdW": [69.03, 10.57, 0.39, -9.8], "RPBE": [53.78, -4.68, -14.85, -25.04]}, "agreement": "The functionals disagree on the sign at 300 °C, where they differ by up to 23.17 eV, or 389% of its mean size.", "by_other_methods": {"about": "Enthalpy at 298 K, partly from measurement. The gases and the solid's free atoms are in each method, in Gaussians, with rev-vdW-DF2's vibrations. The atoms condense by their elements' measured enthalpies of sublimation (CRC Handbook, 2000), and a compound forms from its elements in rev-vdW-DF2. It has no spin–orbit coupling, whose lowering of a heavy atom would put deposition further downhill. No rate or simulation uses it. Against the tabulated enthalpies of 12 reductions of gaseous halides and oxides by H₂, the mean absolute error was 0.46 eV (20% of the mean size) in ωB97M-V, 0.55 (23%) in ωB97M(2) and 0.35 (15%) in CCSD(T). So ωB97M-V missed our pass mark (0.5 eV and 15%). On the 26 reactions by which the slabs' methods were checked, the mean absolute error was 0.72 eV (21% of the mean size) in ωB97M-V, 0.85 (25%) in ωB97M(2) and 0.32 (9.4%) in CCSD(T). On the 3 that burn ligands, the mean absolute error was 1.68 eV (2.7% of the mean size) in ωB97M-V, 1.68 (2.7%) in ωB97M(2) and 0.32 (2.1%) in CCSD(T) (on the 1 that gave a value). No scored case had Rh or Ir. The double hybrid ωB97M(2) can break down on Ni and Co complexes: it gives 4.0 eV for Ni(CO)4 → Ni + 4 CO, over twice CCSD(T)'s 1.9. No scored case had Co.", "enthalpy_at_25_°C_eV": {"ωB97M-V": 57.35, "ωB97M(2)": 57.44}}}, "doses": [{"dose": "Co(acac)3", "sum": "2 Co(acac)3(g) + 9 Al* → Co2Al9(s) + 6 CCCHCC* + 18 H2(g) + 12 O*", "steps": [{"step": "Co(acac)3(g) → Co(acac)3*", "times": "2", "rev-vdW-DF2": [-2.26, 0.0, 3.6, 3.6, 3.6], "r²SCAN+rVV10": [-2.81, 0.0, 3.6, 3.6, 3.6], "optB88-vdW": [-2.21, 0.0, 3.6, 3.6, 3.6], "RPBE": [1.4, 1.4, -20.6, -18.0, -16.2]}, {"step": "Co(acac)3* → Co(CH3C(O)CHC(CH2)O)(acac)2* + H*", "times": "2", "rev-vdW-DF2": [-1.27, 0.17, 11.9, 12.0, 12.1], "r²SCAN+rVV10": [-1.25, 0.2, 11.6, 11.8, 11.9], "optB88-vdW": [-1.11, 0.25, 11.1, 11.4, 11.5], "RPBE": [0.01, 10.1, 10.6, 10.9], "bonds_at_the_saddle": "C–H 1.35 Å", "log10_prefactor": 13.5}, {"step": "Co(CH3C(O)CHC(CH2)O)(acac)2* → Co(acac)2* + CH3C(O)CHC(CH2)O*", "times": "2", "note": "Its lowest proposed path had no saddle. Any further barrier is the height of a pose on that path over the lowest one.", "rev-vdW-DF2": [-1.16, 0.19, 11.8, 12.2, 12.5], "r²SCAN+rVV10": [-1.12, 10.7, 11.3, 11.7], "optB88-vdW": [-1.0, 0.2, 11.7, 12.2, 12.5], "RPBE": [-1.45, 0.0, 13.0, 13.1, 13.1], "log10_prefactor": 13.9}, {"step": "Co(acac)2* → Co(CH3C(O)CHC(CH2)O)(acac)* + H*", "times": "2", "rev-vdW-DF2": [-0.17, 0.57, 8.5, 9.3, 9.9], "r²SCAN+rVV10": [-0.16, 0.56, 8.7, 9.4, 10.0], "optB88-vdW": [-0.28, 0.58, 8.4, 9.2, 9.8], "RPBE": [-0.62, 0.63, 7.8, 8.8, 9.4], "bonds_at_the_saddle": "C–H 1.52 Å", "log10_prefactor": 14.3}, {"step": "Co(CH3C(O)CHC(CH2)O)(acac)* → Co(acac)* + CH3C(O)CHC(CH2)O*", "times": "2", "note": "Its top is the highest of several saddles.", "rev-vdW-DF2": [-0.45, 0.68, 6.3, 7.5, 8.4], "r²SCAN+rVV10": [-0.1, 1.8, 3.9, 5.3], "optB88-vdW": [-0.27, 0.66, 6.5, 7.7, 8.5], "RPBE": [-0.25, 0.25, 10.8, 11.3, 11.6], "bonds_at_the_saddle": "Co–O 1.98 Å", "log10_prefactor": 13.5}, {"step": "Co(acac)* → Co(CH3C(O)CHC(CH2)O)* + H*", "times": "2", "rev-vdW-DF2": [-0.31, 0.85, 5.7, 7.1, 8.1], "r²SCAN+rVV10": [0.86, 5.6, 7.0, 8.0], "optB88-vdW": [-0.26, 0.84, 5.8, 7.2, 8.2], "RPBE": [-0.51, 0.45, 10.0, 10.7, 11.1], "bonds_at_the_saddle": "C–H 1.47 Å", "log10_prefactor": 14.6}, {"step": "Co(CH3C(O)CHC(CH2)O)* → Co* + CH3C(O)CHC(CH2)O*", "times": "2", "rev-vdW-DF2": [-0.03, 0.49, 6.9, 7.7, 8.4], "r²SCAN+rVV10": [0.1, 6.6, 7.5, 8.2], "optB88-vdW": [0.03, 0.51, 6.7, 7.6, 8.2], "RPBE": [0.47, 0.95, 2.0, 3.7, 4.9], "bonds_at_the_saddle": "Co–O 2.30 Å", "log10_prefactor": 12.1}, {"step": "CH3C(O)CHC(CH2)O* → CH3CCHC(CH2)O* + O*", "times": "6", "rev-vdW-DF2": [-0.26, 0.77, 5.6, 6.9, 7.9], "r²SCAN+rVV10": [-0.47, 0.78, 5.4, 6.8, 7.7], "optB88-vdW": [-0.35, 0.71, 6.2, 7.4, 8.3], "RPBE": [-0.2, 0.93, 3.9, 5.5, 6.7], "bonds_at_the_saddle": "C–O 1.95 Å", "log10_prefactor": 13.7}, {"step": "CH3CCHC(CH2)O* → CH3CCHCCH2* + O*", "times": "6", "rev-vdW-DF2": [-0.65, 0.54, 8.4, 9.3, 9.9], "r²SCAN+rVV10": [-0.66, 0.66, 7.0, 8.1, 8.9], "optB88-vdW": [-0.71, 8.6, 9.4, 10.0], "RPBE": [0.61, 7.6, 8.6, 9.3], "bonds_at_the_saddle": "C–O 1.75 Å", "log10_prefactor": 14.0}, {"step": "CH3CCHCCH2* → CH3CCHCCH* + H*", "times": "6", "rev-vdW-DF2": [-0.69, 0.2, 12.2, 12.4, 12.5], "r²SCAN+rVV10": [-0.86, 0.14, 12.9, 12.9, 13.0], "optB88-vdW": [-0.63, 0.28, 11.3, 11.7, 11.9], "RPBE": [-0.6, 0.27, 11.4, 11.8, 12.0], "bonds_at_the_saddle": "C–H 1.53 Å", "log10_prefactor": 14.2}, {"step": "CH3CCHCCH* → CH2CCHCCH* + H*", "times": "6", "rev-vdW-DF2": [-0.32, 0.72, 5.9, 7.0, 7.8], "r²SCAN+rVV10": [-0.46, 0.74, 5.7, 6.9, 7.7], "optB88-vdW": [-0.22, 0.86, 4.5, 5.8, 6.8], "RPBE": [-0.15, 0.93, 3.7, 5.2, 6.3], "bonds_at_the_saddle": "C–H 1.55 Å", "log10_prefactor": 13.4}, {"step": "CH2CCHCCH* → CHCCHCCH* + H*", "times": "6", "rev-vdW-DF2": [-0.4, 0.42, 9.7, 10.2, 10.6], "r²SCAN+rVV10": [-0.47, 0.4, 9.8, 10.4, 10.8], "optB88-vdW": [-0.3, 0.53, 8.5, 9.2, 9.8], "RPBE": [-0.24, 0.57, 8.0, 8.8, 9.5], "bonds_at_the_saddle": "C–H 1.57 Å", "log10_prefactor": 13.9}, {"step": "CHCCHCCH* → CHCCHCC* + H*", "times": "6", "rev-vdW-DF2": [-0.05, 0.84, 5.5, 6.9, 7.9], "r²SCAN+rVV10": [-0.09, 0.86, 5.3, 6.7, 7.7], "optB88-vdW": [-0.03, 0.87, 5.2, 6.6, 7.6], "RPBE": [-0.02, 0.88, 5.1, 6.5, 7.6], "bonds_at_the_saddle": "C–H 1.53 Å", "log10_prefactor": 14.3}, {"step": "CHCCHCC* → CCCHCC* + H*", "times": "6", "rev-vdW-DF2": [0.23, 1.04, 3.6, 5.3, 6.6], "r²SCAN+rVV10": [0.2, 1.13, 2.6, 4.5, 5.9], "optB88-vdW": [0.27, 1.06, 3.4, 5.2, 6.4], "RPBE": [0.28, 1.09, 3.0, 4.8, 6.1], "bonds_at_the_saddle": "C–H 1.60 Å", "log10_prefactor": 14.5}, {"step": "2 H* → H2*, with no saddle by assumption", "times": "18", "note": "Many starts of H2* fell apart as they relaxed on the learned potential PET-MAD, so the simulation lets it split and rejoin with no saddle, beside any path that has one. DFT didn't test that.", "reaction_energy_eV": {"rev-vdW-DF2": 1.43, "r²SCAN+rVV10": 1.67, "optB88-vdW": 1.3, "RPBE": 1.2}}, {"step": "H2* → H2(g)", "times": "18", "rev-vdW-DF2": [0.04, 0.04, 11.6, 11.5, 11.4], "r²SCAN+rVV10": [0.04, 0.04, 11.7, 11.6, 11.5], "optB88-vdW": [0.05, 0.05, 11.5, 11.4, 11.3], "RPBE": [0.0, 0.0, 12.1, 11.9, 11.8], "log10_prefactor": 11.9}, {"step": "Co* → Co(s)", "times": "2", "note": "r²SCAN+rVV10's energy is left out, since the adatom's borrowed change with spin wouldn't cancel against the solid's own. That functional's simulation still uses it.", "reaction_energy_eV": {"rev-vdW-DF2": -0.96, "optB88-vdW": -0.91, "RPBE": -0.7}}, {"step": "2/9 Co(s) + Al* → 1/9 Co2Al9(s)", "times": "9", "reaction_energy_eV": {"rev-vdW-DF2": 0.15, "r²SCAN+rVV10": 0.2, "optB88-vdW": 0.17, "RPBE": -0.04}}]}, {"dose": "Al(N(CH3)2)3", "sum": "9 Al(N(CH3)2)3(g) + 12 O* → 9 Al* + 15 CH3NCH2(g) + 12 HCN(g) + 12 CO(g) + 75/2 H2(g)", "steps": [{"step": "Al(N(CH3)2)3(g) → Al(N(CH3)2)3*", "times": "9", "rev-vdW-DF2": [-2.55, 0.0, 1.7, 3.3, 4.4], "r²SCAN+rVV10": [-2.65, 0.0, 0.6, 2.4, 3.6], "optB88-vdW": [-2.67, 0.0, 1.0, 2.7, 3.9], "RPBE": [-0.68, 0.0, 4.8, 4.4, 3.6]}, {"step": "Al(N(CH3)2)3* → Al(N(CH3)2)2* + N(CH3)2*", "times": "9", "rev-vdW-DF2": [-0.09, 0.47, 7.0, 7.8, 8.5], "r²SCAN+rVV10": [-0.2, 0.21, 9.7, 10.1, 10.4], "optB88-vdW": [0.05, 0.6, 5.6, 6.7, 7.5], "RPBE": [0.04, 0.65, 5.1, 6.3, 7.1], "bonds_at_the_saddle": "Al–N 2.27 Å", "log10_prefactor": 12.0}, {"step": "Al(N(CH3)2)2* → Al(N(CH3)2)* + N(CH3)2*", "times": "9", "rev-vdW-DF2": [0.07, 0.61, 7.5, 8.6, 9.3], "r²SCAN+rVV10": [-0.19, 0.44, 9.3, 10.0, 10.6], "optB88-vdW": [0.17, 0.65, 7.0, 8.2, 9.0], "RPBE": [-0.06, 0.51, 8.6, 9.5, 10.1], "bonds_at_the_saddle": "Al–N 2.43 Å", "log10_prefactor": 13.9}, {"step": "Al(N(CH3)2)* → Al* + N(CH3)2*", "times": "9", "rev-vdW-DF2": [0.64, 1.17, -0.7, 1.4, 2.9], "r²SCAN+rVV10": [0.63, 1.23, -1.3, 0.9, 2.5], "optB88-vdW": [0.7, 1.21, 2.6], "RPBE": [1.32, 1.79, -7.2, -4.0, -1.7], "bonds_at_the_saddle": "Al–N 2.45 Å", "log10_prefactor": 11.7}, {"step": "N(CH3)2* → CH3NCH2* + H*", "times": "27", "rev-vdW-DF2": [-0.84, 0.3, 11.0, 11.4, 11.7], "r²SCAN+rVV10": [-1.0, 11.1, 11.5, 11.8], "optB88-vdW": [-0.68, 0.38, 10.1, 10.7, 11.1], "RPBE": [-0.7, 0.38, 10.2, 10.7, 11.1], "bonds_at_the_saddle": "C–H 1.48 Å", "log10_prefactor": 14.1}, {"step": "CH3NCH2* → CH3NCH* + H*", "times": "12", "rev-vdW-DF2": [-0.55, 0.05, 13.0, 13.1, 13.1], "r²SCAN+rVV10": [-0.55, 0.05, 13.0, 13.1, 13.1], "optB88-vdW": [-0.55, 0.06, 13.0, 13.1, 13.1], "RPBE": [-0.54, 0.06, 13.0, 13.1, 13.1], "bonds_at_the_saddle": "C–H 1.51 Å", "log10_prefactor": 13.5}, {"step": "CH3NCH2* → CH3NCH2(g)", "times": "15", "rev-vdW-DF2": [2.0, 2.0, -3.0, 0.7, 3.3], "r²SCAN+rVV10": [2.35, 2.35, -6.7, -2.4, 0.6], "optB88-vdW": [1.88, 1.88, -1.7, 1.8, 4.2], "RPBE": [0.94, 0.94, 8.4, 10.0, 11.2], "log10_prefactor": 18.3}, {"step": "CH3NCH* → CH3N* + CH*", "times": "12", "rev-vdW-DF2": [-0.17, 1.09, 2.2, 4.2, 5.5], "r²SCAN+rVV10": [-0.2, 1.11, 2.0, 4.0, 5.4], "optB88-vdW": [-0.18, 1.08, 2.4, 4.3, 5.7], "RPBE": [-0.12, 1.15, 1.6, 3.6, 5.1], "bonds_at_the_saddle": "C–N 1.91 Å", "log10_prefactor": 13.8}, {"step": "CH3N* → CH2N* + H*", "times": "12", "rev-vdW-DF2": [-0.45, 0.37, 9.7, 10.2, 10.6], "r²SCAN+rVV10": [-0.58, 0.25, 11.0, 11.3, 11.5], "optB88-vdW": [-0.36, 0.47, 8.8, 9.4, 9.9], "RPBE": [-0.3, 0.51, 8.3, 9.0, 9.5], "bonds_at_the_saddle": "C–H 1.49 Å", "log10_prefactor": 13.5}, {"step": "CH2N* → HCN* + H*", "times": "12", "rev-vdW-DF2": [0.89, 5.2, 6.6, 7.6], "r²SCAN+rVV10": [-0.55, 0.84, 5.8, 7.1, 8.0], "optB88-vdW": [-0.25, 0.97, 4.4, 6.0, 7.1], "RPBE": [-0.25, 0.84, 5.7, 7.0, 8.0], "bonds_at_the_saddle": "C–H 1.36 Å", "log10_prefactor": 14.5}, {"step": "HCN* → HCN(g)", "times": "12", "rev-vdW-DF2": [2.29, 2.29, -6.8, -2.6, 0.3], "r²SCAN+rVV10": [2.67, 2.67, -10.8, -5.9, -2.5], "optB88-vdW": [2.17, 2.17, -5.5, -1.6, 1.2], "RPBE": [1.47, 1.47, 1.9, 4.6, 6.4], "log10_prefactor": 17.5}, {"step": "CH* + O* → HCO*", "times": "12", "rev-vdW-DF2": [0.74, 1.21, 0.0, 2.2, 3.8], "r²SCAN+rVV10": [0.81, 1.32, -1.2, 1.3, 3.0], "optB88-vdW": [0.81, 1.26, -0.6, 1.8, 3.4], "RPBE": [1.21, 0.0, 2.3, 3.8], "bonds_at_the_saddle": "C–O 1.72 Å", "log10_prefactor": 12.9}, {"step": "HCO* → CO* + H*", "times": "12", "rev-vdW-DF2": [-1.13, 0.62, 7.3, 8.4, 9.1], "r²SCAN+rVV10": [-1.18, 0.78, 5.6, 6.9, 7.9], "optB88-vdW": [0.62, 7.3, 8.3, 9.1], "RPBE": [-1.38, 0.56, 7.9, 8.9, 9.5], "bonds_at_the_saddle": "C–H 1.15 Å", "log10_prefactor": 13.8}, {"step": "CO* → CO(g)", "times": "12", "rev-vdW-DF2": [2.3, 2.3, -7.9, -3.8, -0.9], "r²SCAN+rVV10": [2.53, 2.53, -10.3, -5.8, -2.6], "optB88-vdW": [2.23, 2.23, -7.1, -3.2, -0.4], "RPBE": [1.9, 1.9, -3.6, -0.3, 2.1], "log10_prefactor": 16.4}, {"step": "2 H* → H2*, with no saddle by assumption", "times": "75/2", "values": "as above"}, {"step": "H2* → H2(g)", "times": "75/2", "values": "as above"}]}, {"dose": "H2", "sum": "6 CCCHCC* + 27 H2(g) → 6 CH3CHCH2(g) + 6 C2H4(g)", "steps": [{"step": "H2(g) → H2*", "times": "27", "rev-vdW-DF2": [-0.04, 0.0, 5.8, 5.7, 5.7], "r²SCAN+rVV10": [-0.04, 0.0, 5.8, 5.7, 5.7], "optB88-vdW": [-0.05, 0.0, 5.8, 5.7, 5.7], "RPBE": [0.0, 0.0, 5.8, 5.7, 5.7]}, {"step": "H2* → 2 H*, with no saddle by assumption", "times": "27", "note": "Many starts of H2* fell apart as they relaxed on the learned potential PET-MAD, so the simulation lets it split and rejoin with no saddle, beside any path that has one. DFT didn't test that.", "reaction_energy_eV": {"rev-vdW-DF2": -1.43, "r²SCAN+rVV10": -1.67, "optB88-vdW": -1.3, "RPBE": -1.2}}, {"step": "CCCHCC* + H* → CHCCHCC*", "times": "6", "rev-vdW-DF2": [-0.23, 0.81, 4.1, 5.7, 6.7], "r²SCAN+rVV10": [-0.2, 0.93, 2.8, 4.6, 5.8], "optB88-vdW": [-0.27, 0.78, 4.4, 5.9, 6.9], "RPBE": [-0.28, 0.81, 4.1, 5.6, 6.7], "bonds_at_the_saddle": "C–H 1.60 Å", "log10_prefactor": 12.8}, {"step": "CHCCHCC* → CHCC* + CHC*", "times": "6", "rev-vdW-DF2": [0.85, 1.64, -3.8, -0.8, 1.3], "r²SCAN+rVV10": [0.85, 1.66, -4.0, -1.0, 1.2], "optB88-vdW": [0.79, 1.63, -3.7, -0.7, 1.4], "RPBE": [0.99, 1.71, -4.5, -1.4, 0.8], "bonds_at_the_saddle": "C–C 2.17 Å", "log10_prefactor": 13.6}, {"step": "CHCC* + H* → CH2CC*", "times": "6", "rev-vdW-DF2": [-0.03, 0.8, 4.1, 5.7, 6.7], "r²SCAN+rVV10": [0.09, 0.86, 3.5, 5.1, 6.3], "optB88-vdW": [-0.1, 0.85, 3.6, 5.2, 6.3], "RPBE": [-0.39, 0.74, 4.8, 6.2, 7.2], "bonds_at_the_saddle": "C–H 1.62 Å", "log10_prefactor": 12.7}, {"step": "CH2CC* + H* → CH3CC*", "times": "6", "rev-vdW-DF2": [-0.12, 0.87, 3.2, 4.8, 5.9], "r²SCAN+rVV10": [-0.1, 0.9, 2.9, 4.5, 5.7], "optB88-vdW": [-0.16, 0.89, 3.1, 4.7, 5.8], "RPBE": [-0.19, 0.97, 2.2, 4.0, 5.2], "bonds_at_the_saddle": "C–H 1.59 Å", "log10_prefactor": 12.5}, {"step": "CH3CC* + H* → CH3CCH*", "times": "6", "rev-vdW-DF2": [-0.12, 0.87, 3.9, 5.5, 6.7], "r²SCAN+rVV10": [-0.15, 0.93, 3.2, 5.0, 6.2], "optB88-vdW": [-0.15, 0.88, 3.7, 5.4, 6.5], "RPBE": [-0.07, 0.88, 3.8, 5.5, 6.6], "bonds_at_the_saddle": "C–H 1.55 Å", "log10_prefactor": 13.2}, {"step": "CH3CCH* + H* → CH3CHCH*", "times": "6", "rev-vdW-DF2": [0.77, 1.32, -1.3, 1.2, 2.9], "r²SCAN+rVV10": [0.97, 1.51, -3.3, -0.5, 1.5], "optB88-vdW": [0.71, 1.29, -1.0, 1.5, 3.2], "RPBE": [0.61, 1.29, -1.0, 1.4, 3.1], "bonds_at_the_saddle": "C–H 1.51 Å", "log10_prefactor": 12.8}, {"step": "CH3CHCH* + H* → CH3CHCH2*", "times": "6", "rev-vdW-DF2": [0.23, 0.5, 7.5, 8.5, 9.1], "r²SCAN+rVV10": [0.25, 7.3, 8.3, 9.0], "optB88-vdW": [0.21, 7.3, 8.3, 9.0], "RPBE": [0.21, 7.3, 8.3, 9.1], "bonds_at_the_saddle": "C–H 1.68 Å", "log10_prefactor": 12.9}, {"step": "CH3CHCH2* → CH3CHCH2(g)", "times": "6", "rev-vdW-DF2": [1.39, 1.39, 3.3, 5.8, 7.6], "r²SCAN+rVV10": [1.67, 1.67, 0.3, 3.4, 5.5], "optB88-vdW": [1.25, 1.25, 4.8, 7.0, 8.6], "RPBE": [0.44, 0.44, 13.0, 13.1, 13.1], "log10_prefactor": 18.0}, {"step": "CHC* + H* → CH2C*", "times": "6", "rev-vdW-DF2": [0.02, 0.92, 3.8, 5.5, 6.7], "r²SCAN+rVV10": [0.06, 0.96, 3.3, 5.1, 6.4], "optB88-vdW": [0.0, 0.95, 3.4, 5.2, 6.5], "RPBE": [-0.16, 0.81, 4.9, 6.4, 7.5], "bonds_at_the_saddle": "C–H 1.48 Å", "log10_prefactor": 13.6}, {"step": "CH2C* + H* → CH2CH*", "times": "6", "rev-vdW-DF2": [0.51, 0.88, 3.4, 5.1, 6.2], "r²SCAN+rVV10": [0.62, 1.01, 2.1, 4.0, 5.3], "optB88-vdW": [0.47, 0.86, 3.6, 5.2, 6.4], "RPBE": [0.46, 0.91, 3.1, 4.8, 6.0], "bonds_at_the_saddle": "C–H 1.58 Å", "log10_prefactor": 12.8}, {"step": "CH2CH* + H* → C2H4*", "times": "6", "rev-vdW-DF2": [0.2, 0.5, 7.4, 8.4, 9.1], "r²SCAN+rVV10": [0.22, 7.3, 8.3, 9.0], "optB88-vdW": [0.18, 7.3, 8.3, 9.0], "RPBE": [0.16, 0.51, 7.4, 8.3, 9.0], "bonds_at_the_saddle": "C–H 1.70 Å", "log10_prefactor": 12.8}, {"step": "C2H4* → C2H4(g)", "times": "6", "rev-vdW-DF2": [1.4, 1.4, 2.4, 5.0, 6.7], "r²SCAN+rVV10": [1.69, 1.69, -0.7, 2.4, 4.5], "optB88-vdW": [1.25, 1.25, 4.0, 6.3, 7.8], "RPBE": [0.61, 0.61, 10.8, 11.9, 12.6], "log10_prefactor": 17.2}]}]}, "competing_reactions": {"fastest_steps_of_each_reactant_and_ligand": {"Co(acac)3*": [{"step": "Co(acac)3* → Co(CH3C(O)CHC(CH2)O)(acac)2* + H*", "values": "as above"}, {"step": "Co(acac)3* → Co(acac)2* + acac*", "note": "Its top is the highest of several saddles.", "rev-vdW-DF2": [-2.08, 0.36, 10.1, 10.7, 11.2], "r²SCAN+rVV10": [-2.05, 6.8, 8.0, 8.9], "optB88-vdW": [-1.8, 0.32, 10.6, 11.1, 11.5], "RPBE": [-1.2, 0.06, 13.0, 13.1, 13.1], "bonds_at_the_saddle": "Co–O 2.11 Å", "log10_prefactor": 13.9}, {"step": "Co(acac)3* → Co(acac)3(g)", "rev-vdW-DF2": [2.26, 2.26, -1.8, 2.5, 5.5], "r²SCAN+rVV10": [2.81, 2.81, -7.7, -2.3, 1.3], "optB88-vdW": [2.21, 2.21, -1.3, 2.9, 5.8], "RPBE": [-1.4, 0.0, 13.0, 13.1, 13.1], "log10_prefactor": 22.4}], "Al(N(CH3)2)3*": [{"step": "Al(N(CH3)2)3* → Al(N(CH3)2)2* + N(CH3)2*", "values": "as above"}, {"step": "Al(N(CH3)2)3* → Al(N(CH3)2)3(g)", "rev-vdW-DF2": [2.55, 2.55, -7.6, -3.0, 0.2], "r²SCAN+rVV10": [2.65, 2.65, -8.7, -3.9, -0.6], "optB88-vdW": [2.67, 2.67, -8.9, -4.0, -0.7], "RPBE": [0.68, 0.68, 12.3, 13.1, 13.1], "log10_prefactor": 19.4}], "H2*": [{"step": "H2* → H2(g)", "values": "as above"}, {"step": "H2* → 2 H*", "rev-vdW-DF2": [-1.43, 0.07, 10.5, 10.5, 10.6], "r²SCAN+rVV10": [-1.67, 0.01, 11.1, 11.1, 11.1], "optB88-vdW": [-1.3, 0.08, 10.3, 10.4, 10.5], "RPBE": [-1.2, 0.15, 9.6, 9.8, 10.0], "bonds_at_the_saddle": "H–H 0.76 Å", "log10_prefactor": 11.1}], "acac*": [{"step": "acac* → CH3C(O)CHC(CH2)O* + H*", "rev-vdW-DF2": [-0.35, 0.56, 8.0, 8.9, 9.5], "r²SCAN+rVV10": [-0.32, 0.63, 7.3, 8.3, 9.0], "optB88-vdW": [-0.31, 0.61, 7.5, 8.4, 9.1], "RPBE": [-0.24, 0.73, 6.2, 7.4, 8.2], "bonds_at_the_saddle": "C–H 1.50 Å", "log10_prefactor": 13.8}, {"step": "acac* → CH3CCHC(CH3)O* + O*", "rev-vdW-DF2": [-0.28, 0.57, 7.5, 8.5, 9.3], "r²SCAN+rVV10": [-0.36, 0.65, 6.7, 7.8, 8.6], "optB88-vdW": [-0.37, 0.45, 8.8, 9.6, 10.1], "RPBE": [-0.24, 0.53, 7.9, 8.9, 9.5], "bonds_at_the_saddle": "C–O 1.76 Å", "log10_prefactor": 13.5}, {"step": "acac* → CH3C(CH)O* + CH3CO*", "rev-vdW-DF2": [-0.08, 0.64, 7.1, 8.2, 9.0], "r²SCAN+rVV10": [-0.05, 0.81, 5.2, 6.7, 7.7], "optB88-vdW": [-0.1, 0.61, 7.4, 8.5, 9.3], "RPBE": [-0.33, 0.48, 8.7, 9.6, 10.2], "bonds_at_the_saddle": "C–C 1.85 Å", "log10_prefactor": 13.8}], "N(CH3)2*": [{"step": "N(CH3)2* → CH3NCH2* + H*", "values": "as above"}]}, "the_precursor_alone": {"about": "One dose and purge of the precursor on the clean face at 400 °C, in rev-vdW-DF2's simulation.", "gases_given_off_less_taken_up_per_nm2": {"H2(g)": 6.4, "Co(acac)3(g)": -0.66, "CO(g)": 0.4}, "left_on_each_nm2": {"O*": 3.6, "CCCHCC*": 1.0, "CCC*": 0.97, "Co*": 0.23, "C*": 0.23, "CCCCC*": 0.21}, "one_of_its_routes": "Co(acac)3(g) → Co(s) + 3 CCCHCC* + 9 H2(g) + 6 O*", "steps": [{"step": "Co(acac)3(g) → Co(acac)3*", "values": "as above"}, {"step": "Co(acac)3* → Co(CH3C(O)CHC(CH2)O)(acac)2* + H*", "values": "as above"}, {"step": "Co(CH3C(O)CHC(CH2)O)(acac)2* → Co(acac)2* + CH3C(O)CHC(CH2)O*", "values": "as above"}, {"step": "Co(acac)2* → Co(CH3C(O)CHC(CH2)O)(acac)* + H*", "values": "as above"}, {"step": "Co(CH3C(O)CHC(CH2)O)(acac)* → Co(acac)* + CH3C(O)CHC(CH2)O*", "values": "as above"}, {"step": "Co(acac)* → Co(CH3C(O)CHC(CH2)O)* + H*", "values": "as above"}, {"step": "Co(CH3C(O)CHC(CH2)O)* → Co* + CH3C(O)CHC(CH2)O*", "values": "as above"}, {"step": "CH3C(O)CHC(CH2)O* → CH3CCHC(CH2)O* + O*", "times": "3", "values": "as above"}, {"step": "CH3CCHC(CH2)O* → CH3CCHCCH2* + O*", "times": "3", "values": "as above"}, {"step": "CH3CCHCCH2* → CH3CCHCCH* + H*", "times": "3", "values": "as above"}, {"step": "CH3CCHCCH* → CH2CCHCCH* + H*", "times": "3", "values": "as above"}, {"step": "CH2CCHCCH* → CHCCHCCH* + H*", "times": "3", "values": "as above"}, {"step": "CHCCHCCH* → CHCCHCC* + H*", "times": "3", "values": "as above"}, {"step": "CHCCHCC* → CCCHCC* + H*", "times": "3", "values": "as above"}, {"step": "2 H* → H2*, with no saddle by assumption", "times": "9", "values": "as above"}, {"step": "H2* → H2(g)", "times": "9", "values": "as above"}, {"step": "Co* → Co(s)", "values": "as above"}]}, "by_thermodynamics": {"about": "Each reactant's most favourable overall reaction by itself or with the film, whatever its rate, among the calculated solids and this network's gases, by rev-vdW-DF2's free energy at 300 °C.", "Co(acac)3": {"reaction": "4 CoAl(s) + Co(acac)3(g) → 2 Al2O3(s) + 5 Co(s) + 39/4 C(s) + 21/4 CH4(g)", "electronic energy, and free energy at 200, 300 and 400 °C with each gas at 1 bar, in eV": {"rev-vdW-DF2": [-19.05, -21.28, -21.65, -22.0], "r²SCAN+rVV10": [-20.88, -23.1, -23.48, -23.82], "optB88-vdW": [-20.06, -22.29, -22.66, -23.01], "RPBE": [-15.67, -17.89, -18.27, -18.62]}, "agreement": "The functionals agree on the sign at 300 °C, where they differ by up to 5.21 eV, or 24% of its mean size."}, "Al(N(CH3)2)3": {"reaction": "4 CoAl(s) + [Al(N(CH3)2)3]2(g) → 6 AlN(s) + 4 Co(s) + 3 C(s) + 9 CH4(g)", "electronic energy, and free energy at 200, 300 and 400 °C with each gas at 1 bar, in eV": {"rev-vdW-DF2": [-13.83, -19.33, -20.3, -21.26], "r²SCAN+rVV10": [-15.72, -21.23, -22.2, -23.15], "optB88-vdW": [-14.72, -20.23, -21.2, -22.15], "RPBE": [-13.42, -18.93, -19.9, -20.85]}, "agreement": "The functionals agree on the sign at 300 °C, where they differ by up to 2.30 eV, or 11% of its mean size."}, "H2": "none"}, "decomposition_in_the_gas": {"method": "Single points in Gaussian bases in our DFT code, on PBE0-D3(BJ) structures, for the single steps that a search with the learned potential OrbMol-v2 found likeliest. Saddles have transition-state theory's rates, and bonds that break without one a ceiling, from rejoining at every collision. The rates are for 10 Pa of the vapour in 100 Pa of N2, and are forward ones alone, so less is lost where the products rejoin. Surfaces, chains and routes of several steps aren't counted, and can be far faster. Against 5 measured rates of silanes' and aluminium alkyls' eliminations at high pressure, the rates were off by a mean factor of 18.1 in ωB97M-V, 19.8 in PBE0-D3(BJ) and 86.0 in r²SCAN-D4. As free-energy barriers, in ωB97M-V, 8 differences between them of over 0.2 eV (0.68 on average) were 29% off, and 100% had the right sign. So ωB97M-V missed our pass mark (tenfold, with differences under 50% off and 85% right in sign). No transition metal's rate was checked, nor the slowing at low pressure. These rates aren't in the simulation.", "Co(acac)3": {"fastest_at_400_°C": "Co(acac)3 → Co(acac)2 + acac", "doubts": ["Some of these results are doubtful; see the notes after them."], "log10 of a ceiling on the calculated channels' forward rate per second at 200, 300 and 400 °C": {"ωB97M-V": [3.7, 6.5, 6.8], "PBE0-D3(BJ)": [6.1, 6.8, 6.8], "r²SCAN-D4": [-4.1, 0.7, 4.1], "ωB97M(2)": [-4.9, 0.1, 3.5]}, "notes_on_the_results": {"doubts": ["The fastest channel, Co(acac)3 → Co(acac)2 + acac, needs a change of spin, so its real rate may be lower by many powers of ten."]}}, "Al(N(CH3)2)3": {"fastest_at_400_°C": "Al(N(CH3)2)3 → AlH(N(CH3)2)2 + CH3NCH2", "doubts": ["These are the rates of the route through single Al(N(CH3)2)3 alone, and neither the vapour's rate nor a ceiling on it: at 300 °C it's mostly oligomers, which may decompose far faster by themselves.", "Some of these results are doubtful; see the notes after them."], "log10 of the calculated channels' forward rate per second at 200, 300 and 400 °C": {"ωB97M-V": [-10.5, -5.0, -1.2], "PBE0-D3(BJ)": [-9.6, -4.3, -0.5], "r²SCAN-D4": [-8.3, -3.2, 0.4], "ωB97M(2)": [-10.5, -5.0, -1.2], "CCSD(T)": [-10.8, -5.3, -1.4]}, "notes_on_the_results": {"doubts": ["The splitting of Al2(N(CH3)2)6 isn't counted as decomposition. In ωB97M-V, under 0.1% of the formula units in 10 Pa are single Al(N(CH3)2)3 at 100 °C, and 16.8% at 400 °C. The total lacks their reactions with each other, and the oligomers' own channels."]}}, "H2": {"fastest_at_400_°C": "H2 → 2 H", "log10 of a ceiling on the calculated channels' forward rate per second at 200, 300 and 400 °C": {"ωB97M-V": [-39.8, -31.6, -25.8], "PBE0-D3(BJ)": [-38.0, -30.1, -24.5], "r²SCAN-D4": [-39.4, -31.3, -25.6], "ωB97M(2)": [-39.8, -31.6, -25.8], "CCSD(T)": [-40.2, -31.9, -26.1]}}}}, "simulated_growth": {"about": "Simulated every 25 °C. Growth is the metal's atoms a nm² in the last cycle, and counts from 0.15. It's unlimited, as in chemical vapour deposition, if it's over 30 or if a dose of the precursor by itself still deposits over a quarter as much after 200 to 1,900 s of it, on the shared steps, which lack any traps or routes that this cycle's add. That deposit may then still be changing, by tenfold or more. What one reactant deposits otherwise is named at about that share, and etching is a net loss of the metal. Such rates assume an endless supply of gas. Self-limited growth needn't be saturated, since the cycle may clear the residues that stop a reactant by itself. A window is where growth is self-limited, the metal's share of the deposit is within 9 at.% of the film's, the precursor doesn't go on depositing with its residues, and no foreign solid is named. One is named only if it's favoured at the end of every dose (in unlimited growth, of the precursor's), among the elements and the incomplete set of compounds, nearly all binary, that were calculated. The face also has to hold over one atom a nm² of each of its foreign elements, even if only in whole ligands, so a solid may be favoured within a window too. Of several, the one that gains most for each of its atoms is named, though another may be more stable. Where the cycles swing, and no solid passes that test in all of them, one that passes it in over half of them is named. All four functionals put every checked deposition from a halide, a carbonyl or RuO4 too far uphill, by about half of its enthalpy's mean size, so a lack of growth, or etching, may be false even where they agree.", "doubt": "The precursor's carbon has no sink in the model's main runs, so any that stays shuts the face, and limits the growth by assumption. A lack of deposition by the precursor alone, or a window's upper end, is therefore no sign that it's stable. In the other limit, if its carbon can also become graphite with no barrier, which may be too easy, the precursor alone first goes on depositing at 550 °C in rev-vdW-DF2. Only bare C atoms and chains become graphite, so any other fragments can jam the face, and delay that by over 100 K.", "rev-vdW-DF2": {"outcomes": {"50 to 175 °C": "no growth of CoAl, with solid Al2O3 favoured", "200 to 250 °C": "no growth of CoAl, with solid AlN favoured", "275 to 300 °C": "the cycles deposit an excess of the co-reactant's metal, with solid Al4C3 favoured", "325 to 350 °C": "self-limited growth, off the film's composition, with solid Al2O3 favoured", "375 to 650 °C": "self-limited growth, off the film's composition"}, "°C": [100, 150, 200, 250, 300, 350, 400], "Co in a cycle": [0, 0, 0, 0, 0.1, 0.56, 0.66], "Al in a cycle": [0.01, 0.0087, 0.49, 0.31, 3.3, 5.8, 7.2], "Co from the precursor alone, with no sink for its carbon": [0, 0, 0, 0, 0, 0, 0.017], "Co from the precursor alone, if its residues can form solids, and its carbon graphite, with no barrier": [0, 0, 0, 0, 0, 0, 0], "still_changing_in_the_last_cycle": "150 to 225 °C", "C left in broken ligands by its first dose": [12, 11, 10, 10, 10, 10, 9.6], "at_250_°C_where_the_cycles_give_no_growth": {"left_on_each_nm2": {"Al(N(CH3)2)*": 3.8, "CCCHCC*": 3.3, "AlH*": 0.92}, "most_limiting_step": "CH* + O* → HCO*, in the dose and purge of Al(N(CH3)2)3. Its barrier on the bare face is 1.21 eV. Made ten times faster both ways, it raises the growth a few cycles later from 0.0018 to 0.0036, the most of 39 tried that pile up no residue. Over the last 20 of 200 more cycles the mean growth is 0.0036 with that haste, and 0.0018 without."}}, "r²SCAN+rVV10": {"°C": [100, 150, 200, 250, 300, 350, 400], "Co in a cycle": [0, 0, 0, 0, 0, 0.11], "Al in a cycle": [0, 0, 0.0086, 0.047, 3.6], "Co from the precursor alone, with no sink for its carbon": [0, 0, 0, 0, 0, 0, 0], "Co from the precursor alone, if its residues can form solids, and its carbon graphite, with no barrier": [0, 0, 0, 0.011, 0, 0, 0], "still_changing_in_the_last_cycle": "200 and 250 to 275 °C", "C left in broken ligands by its first dose": [11, 11, 11, 11, 11, 10], "at_300_°C_where_the_cycles_give_no_growth": {"most_limiting_step": "CHCCHCC* → CHCC* + CHC*, in the dose and purge of H2. Its barrier on the bare face is 1.66 eV. Made ten times faster both ways, it raises the growth a few cycles later from 0.0016 to 0.0049, the most of 6 tried that pile up no residue. Over the last 20 of 200 more cycles the mean growth is 0.0052 with that haste, and 0.0013 without."}}, "optB88-vdW": {"outcomes": {"50 to 250 °C": "no growth of CoAl, with solid Al2O3 favoured", "275 to 325 °C": "the cycles deposit an excess of the co-reactant's metal, with solid Al2O3 favoured", "350 to 425 °C": "self-limited growth, off the film's composition, with solid Al2O3 favoured", "450 to 500 °C": "self-limited growth, off the film's composition", "525 to 600 °C": "self-limited growth", "625 to 650 °C": "self-limited growth, off the film's composition"}, "°C": [100, 150, 200, 250, 300, 350, 400], "Co in a cycle": [0, 0, 0, 0, 0.055, 0.19, 0.43], "Al in a cycle": [0, 0, 0.1, 2.2, 3.5, 3.8], "Co from the precursor alone, with no sink for its carbon": [0, 0, 0, 0, 0, 0, 0.013], "Co from the precursor alone, if its residues can form solids, and its carbon graphite, with no barrier": [0, 0, 0, 0.0071, 0, 0, 0], "still_changing_in_the_last_cycle": "175 to 200 °C", "where_the_layer_swings_from_cycle_to_cycle_so_that_the_last_ones'_mean_is_given": "325 °C", "C left in broken ligands by its first dose": [11, 11, 9.9, 9.9, 10, 9.9, 9.7], "at_250_°C_where_the_cycles_give_no_growth": {"left_on_each_nm2": {"AlH*": 3.0, "CCCHCC*": 2.8, "Al(N(CH3)2)*": 2.4}, "most_limiting_step": "CH* + O* → HCO*, in the dose and purge of Al(N(CH3)2)3. Its barrier on the bare face is 1.26 eV. Made ten times faster both ways, it raises the growth a few cycles later from 0.001 to 0.002, the most of 50 tried that pile up no residue. Over the last 20 of 200 more cycles the mean growth is 0.0019 with that haste, and 0.001 without."}}, "RPBE": {"outcomes": {"50 to 325 °C": "no growth of CoAl, with solid AlN favoured", "350 to 375 °C": "no growth of CoAl", "400 °C": "no growth of CoAl, with solid C favoured; a dose converts or removes nearly all of the main solid within reach, so the amounts may depend on that assumed depth", "425 to 650 °C": "no growth of CoAl"}, "°C": [100, 150, 200, 250, 300, 350, 400], "Co in a cycle": [0, 0, 0, 0, 0, 0, 0], "Al in a cycle": [0, 0, 0, 0, 0, 0, 0.16], "Co from the precursor alone, with no sink for its carbon": [0, 0, 0, 0, 0, 0, 0], "Co from the precursor alone, if its residues can form solids, and its carbon graphite, with no barrier": [0, 0, 0, 0, 0, 0, 0], "still_changing_in_the_last_cycle": "375 to 425 °C", "C left in broken ligands by its first dose": [0, 0, 0, 0, 0, 0, 0], "at_400_°C_where_the_cycles_give_no_growth": {"left_on_each_nm2": {"Al*": 13, "Al(N(CH3)2)*": 0.5}}}, "rev-vdW-DF2, if every adsorbate crowds every other": {"50 to 300 °C": "no growth of CoAl, with solid Al2O3 favoured", "325 to 475 °C": "no growth of CoAl", "500 to 650 °C": "self-limited growth, off the film's composition"}}, "one_simulated_cycle": {"about": "Cycle 40 of rev-vdW-DF2's simulation at 375 °C, on each nm². Only the largest amounts are given.", "doses": [{"dose": "Co(acac)3", "gases_given_off_less_taken_up": {"H2(g)": 5.9, "Co(acac)3(g)": -0.63, "CO(g)": 0.4, "HCN(g)": 0.028}, "left_after_its_purge": {"Al*": 14, "O*": 4.1, "AlH*": 2.5, "CCCHCC*": 1.4, "CCC*": 0.55, "CCCCC*": 0.1}, "change_in_solids": {"Al(s)": -2.7, "Co2Al9(s)": 0.3}}, {"dose": "Al(N(CH3)2)3", "gases_given_off_less_taken_up": {"H2(g)": 29, "HCN(g)": 10, "Al(N(CH3)2)3(g)": -5.6, "CH3NCH2(g)": 5.4, "CO(g)": 3.0, "[Al(N(CH3)2)3]2(g)": -0.5}, "left_after_its_purge": {"Al*": 14, "Al(N(CH3)2)*": 4.4, "CCCHCC*": 2.3, "CCC*": 1.0}, "change_in_solids": {"Al(s)": 4.7}}, {"dose": "H2", "gases_given_off_less_taken_up": {"H2(g)": -19, "CH4(g)": 8.3, "HCN(g)": 3.3, "C2H4(g)": 3.1, "CH3CHCH2(g)": 1.5}, "left_after_its_purge": {"Al*": 14, "AlH*": 2.6, "O*": 0.49, "CO*": 0.27}, "change_in_solids": {"Al(s)": 1.8}}]}, "simulated_window_up_to_400_°C": {"rev-vdW-DF2": "none", "r²SCAN+rVV10": "none", "optB88-vdW": "none", "RPBE": "none", "agreement": "No functional has one.", "rev-vdW-DF2, if every adsorbate crowds every other": "none", "self-limited growth, without the window's other conditions": {"rev-vdW-DF2": "325 to 400 °C", "r²SCAN+rVV10": "375 to 400 °C", "optB88-vdW": "350 to 400 °C", "RPBE": "none"}}}